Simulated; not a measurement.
{"formula": "CaMnSiO4", "space_group": "Pnma", "property": "band gap and magnetic moments under pressure", "method": {"name": "r²SCAN+U (U = 1.7 eV on Mn), from cells of slightly less and more volume with the shape and atoms relaxed, at 0 K", "program": "dft", "known_error": "In our tests of r²SCAN on nine mostly stiff crystals without moments, the gap's dE/d ln V was on average 1.0 eV from the measured one and its dE/dP 7 meV per GPa, though a soft crystal's error per GPa can be many times that, and those tests say nothing of a magnet's slopes."}, "notes": ["The remaining notes are on the crystal's structure and ground state.", "In our tests on oxides of divalent Mn or Ni, the gap in r²SCAN with a U was mostly too narrow, by up to 1.8 eV.", "r²SCAN+U can choose the wrong magnetic order, or give one to a crystal that really has none."], "caution": "Some of these results are doubtful; see the notes after them.", "structure": {"cell": {"a": 11.163, "b": 6.514, "c": 4.927}, "sites": [["Ca", "4c", 0.2222, 0.25, 0.4815], ["Mn", "4a", 0, 0, 0], ["Si", "4c", 0.4125, 0.25, 0.9173], ["O", "4c", 0.0466, 0.25, 0.7274], ["O", "4c", 0.4159, 0.25, 0.2467], ["O", "8d", 0.1538, 0.5492, 0.2836]], "relaxed_in": "r²SCAN+U (U = 1.7 eV on Mn)", "starting_structure": "a calculated one from the Materials Project"}, "values": {"gap_slope_with_pressure_meV_per_GPa": 10.4, "gap_slope_with_log_volume_eV": -1.13, "least_direct_gap_slope_with_log_volume_eV": -0.99, "log_moment_slope_with_log_volume": 0.05, "hydrostatic_bulk_modulus_GPa": 108}, "ground_state": {"method": "r²SCAN+U", "program": "dft", "energy_above_hull_meV_per_atom": 0, "band_gap_eV": 3.25, "magnetic_order": "antiferromagnetic"}, "notes_on_the_results": {"notes": ["With 2% less and more volume (steps of 0.02 in ln V), and the shape and atoms relaxed, in the same magnetic order, the pressure changes by +2.27 and −2.07 GPa, which is a bulk modulus of 108 GPa. Each 1% of volume changes a by 0.48%, b by 0.28% and c by 0.24%.", "The r²SCAN+U gap changes by +21 meV when squeezed and by −24 meV when stretched, so dE/d ln V is −1.13 eV and dE/dP is 10.4 meV per GPa.", "The least direct gap changes by +18 meV when squeezed and by −21 meV when stretched, so its dE/d ln V is −0.99 eV and its dE/dP is 9.1 meV per GPa.", "The integral of the spin density's size, which is 0.70 μB per atom, changes by −0.10% when squeezed and by +0.10% when stretched, so d ln m/d ln V is 0.05.", "A slope of under 1 eV in the volume is within the method's error, so even its sign is unsure.", "The remaining notes are on the crystal's structure and ground state.", "In rougher runs, whose k-points may differ, another magnetic order lies only 1.9 meV per Mn above the one that is given, and has a gap in r²SCAN+U that is about 0.3 eV narrower."]}, "run_times": {"this_property": ["r²SCAN+U relaxation in a fixed cell, 6 runs (28 atoms, 120 k-points, spin-polarised): from 45 s (5 steps) to 2.8 min (4 steps) on 16 vCPUs, summing to 9.0 min.", "r²SCAN+U single point with band energies, 3 runs (28 atoms, 120 k-points, bands at 49 k-points, spin-polarised): 50 to 87 s each on 16 vCPUs (Intel Xeon), summing to 3.1 min.", "Together these used 3.2 vCPU-hours."]}}